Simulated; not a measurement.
{"formula": "PbRhH2F8", "space_group": "C2/m", "property": "magnetic ground state among collinear orders", "method": {"name": "r²SCAN+rVV10", "program": "dft", "known_error": "On insulators without a U in our tests, it told rightly whether a magnet has a net moment or is an antiferromagnet in 124 of 135, missed measured ordered moments by 0.4 μB on average, and gave an order to 9 of 22 that really have none. Its competing phases and elements may have used any of our builds. Put on one zero, their energies agreed within 0.13 meV per atom in nine of ten, but about one magnetic run in fifty ended in another state."}, "notes": ["The moments are spins alone, and a site's is that within a sphere whose radius is about 0.4 of its atom's shortest bond. That holds only a third to three quarters of a 4d or 5d ion's spin.", "A label such as F1 counts that element's sites, in the structure's order.", "The values with spin–orbit coupling rest on a further run, with no atom moved and the spins started along c. All the others leave it out.", "Without a U, the gap in r²SCAN+rVV10 of a compound with moments on an open d shell can be several times too narrow.", "The magnetic orders were compared without spin–orbit coupling, which is strong on Rh, and can change which is lowest."], "caution": "Some of these results are doubtful; see the notes after them.", "structure": {"cell": {"a": 8.268, "b": 5.32, "c": 7.03, "beta": 101.61}, "sites": [["Pb", "2a", 0, 0, 0], ["Rh", "2c", 0, 0, 0.5], ["H", "4i", 0.2909, 0, 0.768], ["F", "4i", 0.2343, 0, 0.5607], ["F", "4i", 0.3085, 0, 0.912], ["F", "8j", -0.0062, 0.2432, 0.296]], "relaxed_in": "r²SCAN+rVV10", "starting_structure": "a calculated one from the Alexandria database"}, "values": {"magnetic_order": "antiferromagnetic", "kind_of_order_is_decided_in_this_method": true, "net_moment_μB_per_formula_unit": 0.0, "site_moments_μB": {"Rh": [0.57, -0.57], "F1": [0.06, -0.06], "F3": [0.03, -0.03]}, "with_spin_orbit": {"sizes_of_spin_moments_μB": {"Rh": 0.56}}, "without_it_on_the_same_k_points": {"sizes_of_spin_moments_μB": {"Rh": 0.57}}, "list_of_orders": [{"order": "spins opposed in all of the Rh–Rh pairs at 4.91 Å and all at 7.03 Å", "energy_meV_per_magnetic_atom": -1.4}, {"order": "the ground state's order (spins opposed in half of the Rh–Rh pairs at 4.91 Å and none at 7.03 Å)", "energy_meV_per_magnetic_atom": -1.4}, {"order": "spins opposed in all of the Rh–Rh pairs at 4.91 Å and none at 7.03 Å", "energy_meV_per_magnetic_atom": -1.3}, {"order": "spins opposed in half of the Rh–Rh pairs at 4.91 Å and all at 7.03 Å", "energy_meV_per_magnetic_atom": -1.0}, {"order": "parallel spins", "energy_meV_per_magnetic_atom": 0}]}, "ground_state": {"method": "r²SCAN+rVV10", "program": "dft", "energy_above_hull_meV_per_atom": 67}, "notes_on_the_results": {"notes": ["By their coarse meshes of k-points, the list's energies can be several meV off.", "Spins are opposed in half of the Rh–Rh pairs at 4.92 Å and in all at 5.32 Å. The spins form alternating (110) layers, 4.4 Å apart.", "This is the lowest state found from 11 collinear starts. The list's distances and energies, per Rh, are from rougher runs with fewer k-points, on the structure relaxed from parallel spins. With the two compared states relaxed and with the full k-points, this state lies 2.2 meV per Rh below parallel spins. The list leaves out further states, from 0.0 up."]}}